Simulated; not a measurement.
{"formula": "Ba2SiSe4", "space_group": "P2_1/m", "property": "Raman spectrum", "method": {"name": "harmonic modes at Γ, from force constants by displacements in r²SCAN+rVV10, and Born charges and Raman tensors by perturbation theory in r²SCAN, with Placzek's formula for a powder's areas at 532 nm and 300 K, off resonance", "program": "The DFT code, with our own scripts for the modes, their symmetries and their areas", "known_error": "In our tests on 40 insulators, half of 110 measured Raman lines were met within 1.4%, and nine in ten within 7%; the line of largest area was the one that is measured strongest in 8 of 10 crystals (whose spectra we took from memory), and no efficiency was set against a measured one."}, "notes": ["Strongest means of largest area. Widths aren't calculated, and a narrow line may stand taller.", "Only a few kinds of bond are examined in naming a mode's motion, so it may also stretch others.", "The remaining notes are on the crystal's structure and ground state.", "The gap in r²SCAN+rVV10 is typically 20 to 30% too narrow, by our tests."], "caution": "Some of these results are doubtful; see the notes after them.", "structure": {"cell": {"a": 6.878, "b": 7.03, "c": 9.194, "beta": 109.24}, "sites": [["Ba", "2e", 0.2088, 0.25, 0.0415], ["Ba", "2e", 0.2956, 0.25, 0.5813], ["Si", "2e", 0.8007, 0.25, 0.2148], ["Se", "2e", 0.589, 0.25, 0.3595], ["Se", "2e", 0.6444, 0.25, 0.9534], ["Se", "4f", 0.0112, 0.5052, 0.277]], "relaxed_in": "r²SCAN+rVV10", "starting_structure": "a calculated one from the Materials Project"}, "values": {"lines_allowed_by_symmetry": 21, "strongest_line_cm-1": 230, "strongest_line_percent_of_area": 39, "strongest_line_efficiency_1e-9_per_cm_per_sr": 790, "total_efficiency_1e-9_per_cm_per_sr": 2000, "lines": [{"frequency_cm-1": 48, "symmetry": "Ag", "area_percent_of_strongest": null, "kinetic_energy_and_motion": "Ba 64%, Se 34%"}, {"frequency_cm-1": 52, "symmetry": "Bg", "area_percent_of_strongest": 6, "kinetic_energy_and_motion": "Ba 74%, Se 26%"}, {"frequency_cm-1": 61, "symmetry": "Bg", "area_percent_of_strongest": 5, "kinetic_energy_and_motion": "Se 90%; shifts SiSe₄ groups"}, {"frequency_cm-1": 65, "symmetry": "Ag", "area_percent_of_strongest": 12, "kinetic_energy_and_motion": "Se 53%, Ba 40%; shifts SiSe₄ groups"}, {"frequency_cm-1": 72, "symmetry": "Ag", "area_percent_of_strongest": 2, "kinetic_energy_and_motion": "Ba 73%, Se 27%"}, {"frequency_cm-1": 74, "symmetry": "Bg", "area_percent_of_strongest": 3, "kinetic_energy_and_motion": "Se 75%, Ba 23%"}, {"frequency_cm-1": 76, "symmetry": "Bg", "area_percent_of_strongest": 2, "kinetic_energy_and_motion": "Ba 80%, Se 20%"}, {"frequency_cm-1": 80, "symmetry": "Ag", "area_percent_of_strongest": 10, "kinetic_energy_and_motion": "Ba 82%, Se 18%"}, {"frequency_cm-1": 95, "symmetry": "Bg", "area_percent_of_strongest": 2, "kinetic_energy_and_motion": "Se 90%; turns SiSe₄ groups"}, {"frequency_cm-1": 97, "symmetry": "Ag", "area_percent_of_strongest": 2, "kinetic_energy_and_motion": "Se 60%, Ba 33%; shifts SiSe₄ groups"}, {"frequency_cm-1": 103, "symmetry": "Ag", "area_percent_of_strongest": 5, "kinetic_energy_and_motion": "Se 76%, Ba 22%"}, {"frequency_cm-1": 106, "symmetry": "Ag", "area_percent_of_strongest": 5, "kinetic_energy_and_motion": "Se 51%, Ba 43%"}, {"frequency_cm-1": 128, "symmetry": "Bg", "area_percent_of_strongest": 14, "kinetic_energy_and_motion": "Se 87%; bends SiSe₄ groups"}, {"frequency_cm-1": 133, "symmetry": "Ag", "area_percent_of_strongest": 14, "kinetic_energy_and_motion": "Se 68%, Ba 31%; bends SiSe₄ groups"}, {"frequency_cm-1": 133, "symmetry": "Bg", "area_percent_of_strongest": 3, "kinetic_energy_and_motion": "Se 93%; bends SiSe₄ groups"}, {"frequency_cm-1": 162, "symmetry": "Ag", "area_percent_of_strongest": 19, "kinetic_energy_and_motion": "Se 95%; bends SiSe₄ groups"}, {"frequency_cm-1": 168, "symmetry": "Ag", "area_percent_of_strongest": 42, "kinetic_energy_and_motion": "Se 88%; bends SiSe₄ groups"}, {"frequency_cm-1": 230, "symmetry": "Ag", "area_percent_of_strongest": 100, "kinetic_energy_and_motion": "Se 99%; stretches Si–Se symmetrically"}, {"frequency_cm-1": 409, "symmetry": "Ag", "area_percent_of_strongest": 2, "kinetic_energy_and_motion": "Si 84%, Se 16%; stretches Si–Se antisymmetrically"}, {"frequency_cm-1": 426, "symmetry": "Bg", "area_percent_of_strongest": "<1", "kinetic_energy_and_motion": "Si 82%, Se 17%; stretches Si–Se antisymmetrically"}, {"frequency_cm-1": 430, "symmetry": "Ag", "area_percent_of_strongest": 6, "kinetic_energy_and_motion": "Si 85%; stretches Si–Se antisymmetrically"}], "optical_modes_by_where_symmetry_allows_them": {"Raman": "13Ag + 8Bg", "infrared": "7Au + 11Bu"}, "mean_electronic_permittivity": 5.18}, "ground_state": {"method": "r²SCAN+rVV10", "program": "dft", "energy_above_hull_meV_per_atom": 0, "magnetic_order": "none"}, "notes_on_the_results": {"notes": ["Its lines under 50 cm⁻¹ aren't counted among the strongest, in the shares or in the efficiencies. They lie close to the laser's own line, and their areas go nearly as the inverse square of an unsure frequency. As calculated, and in percent of the strongest line above 50 cm⁻¹, the area is 8 at 48 cm⁻¹.", "In the vibration at 230 cm⁻¹, with the largest move of an atom taken as 0.1 Å, the first-order changes of length include +0.08 to +0.12 Å for Si–Se (2.26 to 2.29 Å long, and changing most at 2.29) and −0.10 to +0.03 Å for Ba–Se (3.22 to 3.70 Å long, and changing most at 3.31).", "For the three strongest lines above 50 cm⁻¹, the sites with at least 15% of the kinetic energy are: Se3 (47%), Se2 (26%) and Se1 (26%) in the Ag line at 230 cm⁻¹; Se3 (62%) and Se1 (19%) in the Ag line at 168 cm⁻¹; Se3 (55%), Se2 (24%) and Se1 (16%) in the Ag line at 162 cm⁻¹. An element's sites are numbered in the structure's order.", "With a least direct gap of only 2.77 eV in r²SCAN+rVV10, the Raman strengths are rough, and in our test a gap of 1.2 eV gave ZnO the wrong strongest line. They grow fast as a gap narrows, so any error in the gap shows in them, and a laser of 2.33 eV that is near the real gap, or above it, gives other strengths, by resonance.", "A separate calculation of its harmonic spectrum, by frozen waves, found no imaginary mode at its own wavevectors.", "The remaining notes are on the crystal's structure and ground state.", "Learned potentials relaxed some other structures of this formula and put them higher, and DFT didn't calculate them, so one may still be lower."]}, "run_times": {"this_property": ["r²SCAN+rVV10 finite-difference Γ-point phonons with their ground state (14 atoms, 36 k-points): 2.2 min on 16 vCPUs (AMD EPYC).", "r²SCAN DFPT permittivity and Born charges with their ground state (14 atoms, 36 k-points, 96-point k-mesh for the density and further k-points of its own for the field's response): 99 s on 16 vCPUs (AMD EPYC).", "r²SCAN DFPT Raman tensors and χ⁽²⁾ with their ground state (14 atoms, 48 k-points, further k-points of its own for the field's response): 8.4 min on 16 vCPUs (Intel Xeon).", "Together these used 3.3 vCPU-hours."]}}